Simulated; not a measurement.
{"formula": "TaTe2", "space_group": "C2/m", "property": "electric field gradients and quadrupole couplings", "method": {"name": "r²SCAN+rVV10", "program": "dft", "known_error": "These runs use's own PAW data, which differ from the ground state's."}, "notes": ["The gradients are for atoms at rest. Vzz is the tensor's principal value of largest size. A coupling is the size of eQVzz/h, for the isotope's tabulated quadrupole moment Q (Stone, IAEA, INDC(NDS)-0833, 2021). A site's number counts its element's sites in the structure's order.", "Spin–orbit coupling is left out, which can move the gradients at and beside Ta and Te. In our tests it moved some heavy elements' by next to nothing, and Bi's in Bi₂Se₃ by over half.", "The remaining notes are on the crystal's structure and ground state.", "A crystal with this formula and space group has been made, but this one began from another, predicted structure, and needn't have the same arrangement of atoms."], "caution": "Some of these results are doubtful; see the notes after them.", "values": {"sites": {"Ta": {"Vzz_1e21_V_per_m2": -29.0, "asymmetry": 0.44, "Vzz_axis": "towards a neighbouring Ta", "isotope": "181Ta", "quadrupole_coupling_size_MHz": 2224, "highest_NQR_line_MHz": 467}, "Te1": {"Vzz_1e21_V_per_m2": 10.6, "asymmetry": 0.12}, "Te2": {"Vzz_1e21_V_per_m2": -11.6, "asymmetry": 0.05}}}, "structure": {"cell": {"a": 13.166, "b": 3.659, "c": 7.365, "beta": 111.23}, "sites": [["Ta", "4i", 0.1179, 0, 0.0509], ["Te", "4i", 0.2148, 0, 0.7574], ["Te", "4i", 0.4746, 0, 0.7561]], "relaxed_in": "r²SCAN+rVV10", "starting_structure": "a calculated one from the Alexandria database"}, "ground_state": {"method": "r²SCAN+rVV10", "program": "dft", "energy_above_hull_meV_per_atom": 35, "magnetic_order": "none"}, "notes_on_the_results": {"notes": ["By Löwdin's projections in the DFT code, Ta's d orbitals hold 4.06 electrons, and dxy + dx²−y² − (dxz + dyz)/2 − dz² is −0.37, with z along the axis of Vzz. These counts move charge from anions to cations, so they compare only between sites with like neighbours, and to about 0.03 electron. A positive imbalance makes Vzz more positive, but uneven p orbitals, which aren't counted, often outweigh it.", "At Te1 and Te2, a coarser mesh of k-points may change the gradient by up to a quarter, or by 0.04 × 10²¹ V/m² where it is small.", "The remaining notes are on the crystal's structure and ground state.", "The crystal lies 35 meV per atom above another structure of this formula, one from the Materials Project in space group C2/m too but with its atoms arranged differently.", "The ground state's bands, in r²SCAN+rVV10, touch or overlap only slightly, and that functional can close a real gap."]}, "run_times": {"this_property": ["r²SCAN+rVV10 single point with electric field gradients (6 atoms, 2,673 k-points): 30 s on 16 vCPUs (Intel Xeon).", "r²SCAN+rVV10 single point with electric field gradients on a coarser k-mesh as a check (6 atoms, 1,120 k-points): 1.9 min on 4 vCPUs (Intel Xeon).", "r²SCAN+rVV10 single point (6 atoms, 225 k-points): 17 s on 4 vCPUs (AMD EPYC).", "Together these used 17 vCPU-minutes."]}}